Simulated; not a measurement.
{"formula": "Pt12AgIn3", "space_group": "P4/mmm", "property": "Bader charges", "method": {"name": "r²SCAN, with Bader's analysis of the density", "program": "our DFT code", "known_error": "In our tests on over 100 crystals, our DFT code's and VASP's mean charges of an element differed by 0.01 e in the median, and by about 0.3 e at most, in perchlorates, where our DFT code's match a calculation with all the electrons."}, "notes": ["Sites are numbered by element in the order of the structure's list, and are given only where an element's atoms differ by 0.05 e or more.", "A Bader charge is not an oxidation state: in a salt it's usually smaller, and in an alloy it also counts how the atoms share the space.", "Our own script averages the atoms' charges, and gives any maximum of the density on a bond between two like atoms of a non-metal or metalloid to those atoms.", "Electrons between the atoms, as in an electride, count as an atom's unless the density has a maximum there.", "The values leave out spin–orbit coupling."], "structure": {"cell": {"a": 4.013, "c": 15.941}, "sites": [["Pt", "1a", 0, 0, 0], ["Pt", "1b", 0, 0, 0.5], ["Pt", "2g", 0, 0, 0.2487], ["Pt", "4i", 0, 0.5, 0.1238], ["Pt", "4i", 0, 0.5, 0.374], ["Ag", "1c", 0.5, 0.5, 0], ["In", "1d", 0.5, 0.5, 0.5], ["In", "2h", 0.5, 0.5, 0.248]], "relaxed_in": "r²SCAN", "starting_structure": "a calculated one from the Alexandria database"}, "values": {"mean_charges_e": {"Pt": -0.32, "Ag": 0.35, "In": 1.16}, "charges_of_unlike_sites_e": {"Pt1": -0.15, "Pt2": -0.39, "Pt3": -0.37, "Pt4": -0.26, "Pt5": -0.38}, "mean_basin_volumes_Å3": {"Pt": 17.1, "Ag": 13.5, "In": 12.7}}, "ground_state": {"method": "r²SCAN", "program": "our DFT code", "energy_above_hull_meV_per_atom": 22, "magnetic_order": "none"}, "run_times": {"this_property": ["Our DFT code, r²SCAN single point with Bader charges (16 atoms, 864 k-points): 39 s on 16 vCPUs (Intel Xeon)."]}}